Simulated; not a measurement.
{"formula": "MnSO3", "space_group": "P2_1/c", "property": "a calculation that gave no result", "of": {"calculation": "magnetocrystalline anisotropy", "settings": {"functional": "r2SCAN", "self-consistent": false}}, "method": {"name": "magnetocrystalline anisotropy, for the crystal as relaxed in r²SCAN+U (U = 1.7 eV on Mn)", "program": "dft"}, "notes": ["The remaining notes are on the crystal's structure and ground state.", "In our tests on oxides of divalent Mn or Ni, the gap in r²SCAN with a U was mostly too narrow, by up to 1.8 eV.", "r²SCAN+U can choose the wrong magnetic order, or give one to a crystal that really has none."], "structure": {"cell": {"a": 5.439, "b": 12.251, "c": 8.271, "beta": 100.74}, "sites": [["Mn", "4e", 0.1136, 0.2452, 0.1551], ["Mn", "4e", 0.3308, 0.5784, 0.1167], ["S", "4e", 0.0833, 0.5206, 0.7435], ["S", "4e", 0.4821, 0.6752, 0.5121], ["O", "4e", 0.0276, 0.5955, 0.2602], ["O", "4e", 0.0948, 0.079, 0.6578], ["O", "4e", 0.2683, 0.7396, -0.002], ["O", "4e", 0.2777, 0.2413, 0.9213], ["O", "4e", 0.3308, 0.5166, 0.8686], ["O", "4e", 0.4732, 0.1588, 0.1653]], "relaxed_in": "r²SCAN+U (U = 1.7 eV on Mn)", "starting_structure": "a measured one from the Crystallography Open Database"}, "ground_state": {"method": "r²SCAN+U", "program": "dft", "energy_above_hull_meV_per_atom": 93, "magnetic_order": "antiferromagnetic"}, "notes_on_the_results": {"notes": ["The anisotropy is not settled, since the spins' response to spin–orbit coupling comes out unstable. An unstable response may be the method's fault, or the calculated collinear order may be no minimum."]}, "run_times": {"this_calculation": ["r²SCAN single point with force-theorem magnetic anisotropy, stopped by an error, 3 runs (80 atoms, 12 k-points, spin-polarised): 5.4 to 9.1 min each on 16 vCPUs (AMD EPYC), summing to 21 min."]}}